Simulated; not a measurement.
{"formula": "Mg4Mn9O13", "space_group": "R3m", "property": "electric field gradients and quadrupole couplings", "method": {"name": "r²SCAN+U (U = 1.7 eV on Mn)", "program": "dft", "known_error": "In our tests on 74 crystals, none a known magnet or with a U, 83 quadrupole couplings lay typically 10% from the measured ones, but small ones can be far off, and in four salts with nearly degenerate d orbitals Fe's Mössbauer splittings were mostly 1.6 to 3 times too large."}, "notes": ["The gradients are for atoms at rest. Vzz is the tensor's principal value of largest size. A coupling is the size of eQVzz/h, for the isotope's tabulated quadrupole moment Q (Stone, IAEA, INDC(NDS)-0833, 2021). A site's number counts its element's sites in the structure's order.", "The gradients are those of the magnetic state, whose order, uneven filling of the orbitals or slight distortion can give a site a gradient or an asymmetry that the structure's symmetry forbids. Where it makes a site's atoms differ, the largest is given. An NQR line leaves out the hyperfine field of that order, which would split it.", "The remaining notes are on the crystal's structure and ground state.", "In our tests on oxides of divalent Mn or Ni, the gap in r²SCAN with a U was mostly too narrow, by up to 1.8 eV.", "r²SCAN+U can choose the wrong magnetic order, or give one to a crystal that really has none."], "caution": "Some of these results are doubtful; see the notes after them.", "values": {"sites": {"Mg1": {"Vzz_1e21_V_per_m2": 0.39, "asymmetry": 0.55, "isotope": "25Mg", "quadrupole_coupling_size_MHz": 1.89, "highest_NQR_line_MHz": 0.54}, "Mg2": {"Vzz_1e21_V_per_m2": 0.41, "asymmetry": 0.49, "isotope": "25Mg", "quadrupole_coupling_size_MHz": 1.99, "highest_NQR_line_MHz": 0.573}, "Mg3": {"Vzz_1e21_V_per_m2": 0.41, "asymmetry": 0.48, "isotope": "25Mg", "quadrupole_coupling_size_MHz": 1.99, "highest_NQR_line_MHz": 0.572}, "Mg4": {"Vzz_1e21_V_per_m2": 0.4, "asymmetry": 0.56, "isotope": "25Mg", "quadrupole_coupling_size_MHz": 1.9, "highest_NQR_line_MHz": 0.541}, "Mn1": {"Vzz_1e21_V_per_m2": -0.75, "asymmetry": 0.76, "Vzz_axis": "along c", "isotope": "55Mn", "quadrupole_coupling_size_MHz": 5.96, "highest_NQR_line_MHz": 1.64}, "Mn2": {"Vzz_1e21_V_per_m2": -0.81, "asymmetry": 0.41, "Vzz_axis": "along c", "isotope": "55Mn", "quadrupole_coupling_size_MHz": 6.48, "highest_NQR_line_MHz": 1.89}, "Mn3": {"Vzz_1e21_V_per_m2": -0.9, "asymmetry": 0.15, "Vzz_axis": "at 45° to its shortest bond (to O)", "isotope": "55Mn", "quadrupole_coupling_size_MHz": 7.16, "highest_NQR_line_MHz": 2.14}, "Mn4": {"Vzz_1e21_V_per_m2": -0.81, "asymmetry": 0.42, "Vzz_axis": "along c", "isotope": "55Mn", "quadrupole_coupling_size_MHz": 6.43, "highest_NQR_line_MHz": 1.87}, "Mn5": {"Vzz_1e21_V_per_m2": -0.74, "asymmetry": 0.75, "Vzz_axis": "along c", "isotope": "55Mn", "quadrupole_coupling_size_MHz": 5.92, "highest_NQR_line_MHz": 1.63}, "Mn6": {"Vzz_1e21_V_per_m2": -0.74, "asymmetry": 0.76, "Vzz_axis": "along c", "isotope": "55Mn", "quadrupole_coupling_size_MHz": 5.92, "highest_NQR_line_MHz": 1.63}, "Mn7": {"Vzz_1e21_V_per_m2": -0.81, "asymmetry": 0.42, "Vzz_axis": "along c", "isotope": "55Mn", "quadrupole_coupling_size_MHz": 6.43, "highest_NQR_line_MHz": 1.87}, "Mn8": {"Vzz_1e21_V_per_m2": -0.81, "asymmetry": 0.4, "Vzz_axis": "along c", "isotope": "55Mn", "quadrupole_coupling_size_MHz": 6.47, "highest_NQR_line_MHz": 1.89}, "Mn9": {"Vzz_1e21_V_per_m2": -0.75, "asymmetry": 0.76, "Vzz_axis": "along c", "isotope": "55Mn", "quadrupole_coupling_size_MHz": 5.96, "highest_NQR_line_MHz": 1.64}, "O1": {"Vzz_1e21_V_per_m2": -0.148, "asymmetry": 0.83, "isotope": "17O", "quadrupole_coupling_size_MHz": 0.092, "highest_NQR_line_MHz": 0.025}, "O2": {"Vzz_1e21_V_per_m2": 0.83, "asymmetry": 0.32, "isotope": "17O", "quadrupole_coupling_size_MHz": 0.512, "highest_NQR_line_MHz": 0.151}, "O3": {"Vzz_1e21_V_per_m2": 0.83, "asymmetry": 0.32, "isotope": "17O", "quadrupole_coupling_size_MHz": 0.515, "highest_NQR_line_MHz": 0.151}, "O4": {"Vzz_1e21_V_per_m2": 0.84, "asymmetry": 0.33, "isotope": "17O", "quadrupole_coupling_size_MHz": 0.518, "highest_NQR_line_MHz": 0.152}, "O5": {"Vzz_1e21_V_per_m2": -1.13, "asymmetry": 0.28, "isotope": "17O", "quadrupole_coupling_size_MHz": 0.703, "highest_NQR_line_MHz": 0.208}, "O6": {"Vzz_1e21_V_per_m2": -0.166, "asymmetry": 0.65, "isotope": "17O", "quadrupole_coupling_size_MHz": 0.103, "highest_NQR_line_MHz": 0.029}, "O7": {"Vzz_1e21_V_per_m2": -0.165, "asymmetry": 0.65, "isotope": "17O", "quadrupole_coupling_size_MHz": 0.102, "highest_NQR_line_MHz": 0.029}, "O8": {"Vzz_1e21_V_per_m2": 0.84, "asymmetry": 0.33, "isotope": "17O", "quadrupole_coupling_size_MHz": 0.518, "highest_NQR_line_MHz": 0.152}, "O9": {"Vzz_1e21_V_per_m2": -0.167, "asymmetry": 0.62, "isotope": "17O", "quadrupole_coupling_size_MHz": 0.104, "highest_NQR_line_MHz": 0.029}, "O10": {"Vzz_1e21_V_per_m2": -0.146, "asymmetry": 0.89, "isotope": "17O", "quadrupole_coupling_size_MHz": 0.09, "highest_NQR_line_MHz": 0.024}, "O11": {"Vzz_1e21_V_per_m2": -0.167, "asymmetry": 0.65, "isotope": "17O", "quadrupole_coupling_size_MHz": 0.103, "highest_NQR_line_MHz": 0.029}, "O12": {"Vzz_1e21_V_per_m2": 0.84, "asymmetry": 0.33, "isotope": "17O", "quadrupole_coupling_size_MHz": 0.518, "highest_NQR_line_MHz": 0.152}, "O13": {"Vzz_1e21_V_per_m2": 0.83, "asymmetry": 0.32, "isotope": "17O", "quadrupole_coupling_size_MHz": 0.514, "highest_NQR_line_MHz": 0.151}}}, "structure": {"cell": {"a": 3.08, "c": 99.32}, "sites": [["Mg", "3a", 0, 0, 0], ["Mg", "3a", 0, 0, 0.0746], ["Mg", "3a", 0, 0, 0.1514], ["Mg", "3a", 0, 0, 0.6908], ["Mn", "3a", 0, 0, 0.2292], ["Mn", "3a", 0, 0, 0.3081], ["Mn", "3a", 0, 0, 0.3827], ["Mn", "3a", 0, 0, 0.4595], ["Mn", "3a", 0, 0, 0.5362], ["Mn", "3a", 0, 0, 0.6151], ["Mn", "3a", 0, 0, 0.7665], ["Mn", "3a", 0, 0, 0.8433], ["Mn", "3a", 0, 0, 0.9222], ["O", "3a", 0, 0, 0.036], ["O", "3a", 0, 0, 0.113], ["O", "3a", 0, 0, 0.1898], ["O", "3a", 0, 0, 0.2687], ["O", "3a", 0, 0, 0.3454], ["O", "3a", 0, 0, 0.4198], ["O", "3a", 0, 0, 0.4966], ["O", "3a", 0, 0, 0.5757], ["O", "3a", 0, 0, 0.6548], ["O", "3a", 0, 0, 0.7295], ["O", "3a", 0, 0, 0.8062], ["O", "3a", 0, 0, 0.8827], ["O", "3a", 0, 0, 0.9616]], "relaxed_in": "r²SCAN+U (U = 1.7 eV on Mn)", "starting_structure": "a calculated one from the Materials Project"}, "ground_state": {"method": "r²SCAN+U", "program": "dft", "energy_above_hull_meV_per_atom": 14, "magnetic_order": "antiferromagnetic"}, "notes_on_the_results": {"notes": ["By Löwdin's projections, Mn2's d orbitals hold 5.28 electrons, and dxy + dx²−y² − (dxz + dyz)/2 − dz² is −0.01, with z along the axis of Vzz; Mn3's d orbitals hold 5.28 electrons, and dxy + dx²−y² − (dxz + dyz)/2 − dz² is −0.01, with z along the axis of Vzz; Mn8's d orbitals hold 5.28 electrons, and dxy + dx²−y² − (dxz + dyz)/2 − dz² is −0.01, with z along the axis of Vzz. These counts move charge from anions to cations, so they compare only between sites with like neighbours, and to about 0.03 electron. A positive imbalance makes Vzz more positive, but uneven p orbitals, which aren't counted, often outweigh it.", "Where the asymmetry is near 1, Vzz's sign and axis say little.", "The remaining notes are on the crystal's structure and ground state.", "In its magnetic order, a distortion strains the crystal by up to 0.7% and shifts atoms by up to 0.06 Å, which is averaged out in the structure that is given."]}, "run_times": {"this_property": ["r²SCAN+U single point with electric field gradients (52 atoms, 72 k-points, spin-polarised): 3.0 min on 16 vCPUs (AMD EPYC).", "r²SCAN+U single point (52 atoms, 72 k-points, spin-polarised): 3.2 min on 16 vCPUs (AMD EPYC).", "Together these used 1.7 vCPU-hours."]}}